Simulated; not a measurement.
{"formula": "In2Te2S", "space_group": "C2/m", "property": "band gap under pressure", "method": {"name": "r²SCAN+rVV10, from cells of slightly less and more volume with the shape and atoms relaxed, at 0 K", "program": "dft", "known_error": "In our tests of r²SCAN on nine mostly stiff crystals without moments, the gap's dE/d ln V was on average 1.0 eV from the measured one and its dE/dP 7 meV per GPa, though a soft crystal's error per GPa can be many times that."}, "notes": ["Its molecules, chains or layers are only weakly bound to one another, so the modulus, and any slope per GPa, is rough.", "The slopes leave out spin–orbit coupling, which can change them.", "The remaining notes are on the crystal's structure and ground state.", "The gap in r²SCAN+rVV10 is typically 20 to 30% too narrow, by our tests.", "With spin–orbit coupling a gap in r²SCAN+rVV10 is usually too narrow, so it needn't be nearer the real one than the gap without."], "caution": "Some of these results are doubtful; see the notes after them.", "values": {"gap_slope_with_pressure_meV_per_GPa": 11.8, "gap_slope_with_log_volume_eV": -0.2, "least_direct_gap_slope_with_log_volume_eV": null, "hydrostatic_bulk_modulus_GPa": 16.8}, "structure": {"cell": {"a": 15.414, "b": 4.317, "c": 11.884, "beta": 118.47}, "sites": [["In", "4i", 0.1514, 0, 0.0056], ["In", "4i", 0.2192, 0, 0.3619], ["Te", "4i", 0.1454, 0, 0.5438], ["Te", "4i", 0.3676, 0, 0.1578], ["S", "4i", 0.0816, 0, 0.1502]], "relaxed_in": "r²SCAN+rVV10", "starting_structure": "a calculated one from the Alexandria database"}, "ground_state": {"method": "r²SCAN+rVV10", "program": "dft", "energy_above_hull_meV_per_atom": 65, "band_gap_eV": 1.5, "band_gap_with_spin_orbit_eV": 1.39, "magnetic_order": "none"}, "notes_on_the_results": {"notes": ["With 2% less and more volume (steps of 0.02 in ln V), and the shape and atoms relaxed, the pressure changes by +0.36 and −0.31 GPa, which is a bulk modulus of 16.8 GPa. Each 1% of volume changes a by 0.43%, b by 0.23% and c by 0.14%, and the angles too.", "The r²SCAN+rVV10 gap changes by +6 meV when squeezed and by −2 meV when stretched, so dE/d ln V is −0.20 eV and dE/dP is 11.8 meV per GPa. The two sides differ, so that slope is rough.", "The least direct gap changes by −16 meV when squeezed and by +1 meV when stretched. Those make no single slope. The squeezed side alone gives a dE/d ln V of 0.80 eV and the stretched side 0.04, and neither counts as a result.", "Its elastic constants didn't settle whether the structure is mechanically stable, and these results are for it with its symmetry kept.", "A slope of under 1 eV in the volume is within the method's error, so even its sign is unsure."]}, "run_times": {"this_property": ["r²SCAN+rVV10 relaxation in a fixed cell, 9 runs (10 atoms, 108 k-points): from 13 s (3 steps) to 25 s (6 steps) on 16 vCPUs (AMD EPYC), summing to 2.8 min.", "r²SCAN+rVV10 single point with band energies, 3 runs (10 atoms, 36 k-points, bands at 39 k-points): 7 to 8 s each on 16 vCPUs (AMD EPYC), summing to 22 s.", "Together these used 50 vCPU-minutes."]}}